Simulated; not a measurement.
{"material": "NiP₃ on InAs(110)", "family": "metallic compounds on III–V and II–VI semiconductors", "design": {"semiconductor": "InAs", "face": "(110)", "contact": "NiP3"}, "name": "NiP₃ on InAs(110)", "semiconductor": "InAs", "semiconductor_face": "(110)", "contact": "NiP3", "contact_structure": "relaxed from COD 1526484", "contact_space_group": "Im-3", "spin": "none, so any magnetic order is left out", "terminating_element": null, "segregated_element": null, "method": "Periodic cells of alternating semiconductor and contact, each with two interfaces and its own orientation of the contact, which takes the strain. The learned potential PET-MAD chose each cell's endings and arrangement. Our DFT code then relaxed all but the semiconductor's middle in r²SCAN (PAW, 480 eV). A barrier joins r²SCAN's Fermi level to the bulk's HSE06 band edges through the electrostatic potential in that middle, with spin–orbit coupling in the valence edge. It and the interface energy are means of the cell's two interfaces. The interface energy is against the bulk semiconductor and the strained contact, whose strain energy is the learned potential's, at the chemical potentials given, which are in the middle of any range that is left free, and against the pure element for any added atoms. That with no reservoir has each cell at the potentials that favour it least, of those that the two crystals allow. A relaxation has settled once its forces are under 0.12 eV/Å and the next step promises under 0.03 eV, or once they are under 0.35 eV/Å and two steps have gained under 0.03 eV.", "check_against_measurements": {"summary": "This method failed its comparison with measurements on such contacts. Against 47 published barriers of cleanly laid contacts on III–V crystals, nearly all pure metals and two on an antimony-covered face, it was 0.30 eV off (root mean square), and 0.19 eV too low on average. The difference between two contacts on one crystal was 0.22 eV off, which is worse than the 0.17 eV of predicting none, though the difference between two semiconductors under one metal did beat that. These compounds, the ordered alloys and interface energies are unchecked. So these values are this method's, and aren't known to be a real contact's.", "properties": {}}, "notes": ["with one cell, the barrier is that of the arrangement found, and another search could give a different one", "arsenic's chemical potential is against its layers as r²SCAN relaxed them, which lie much further apart than in grey arsenic", "every interface is clean and at 0 K; the search lets the outer 3 to 4 Å of each crystal mix, which for a reactive metal can take up most or all of the contact, as that may be only 11 Å thick", "the search is short and can miss the lowest arrangement, and the barriers have no image lowering or band bending", "the k-mesh is shifted to leave out the zone's centre, so states at a band's very edge aren't sampled; a negative barrier means that the Fermi level lies in the band, and its size is rough", "VASP supplied the band edges' small steps from the k-mesh to the true extrema, and the spin–orbit shift"], "caution": "Some of these results are doubtful; see the notes after them.", "electron_barrier_eV": -0.34, "hole_barrier_eV": 0.59, "hse06_band_gap_eV": 0.25, "interface_energy_J_per_m2": 0.92, "interface_energy_with_no_reservoir_J_per_m2": 1.14, "values_are": "means over the cells", "cells_without_a_result": 0, "barrier_standard_error_eV": 0.14, "barrier_standard_error_is": "from the 0.14 eV by which such a contact's cells usually scatter", "chemical_potentials_against_the_elements_eV": {"In": -0.39, "As": -0.39, "Ni": -0.67, "P": -0.22}, "cells": [{"contact_face": "(110)", "contact_strains_percent": [-4.0, -4.0], "area_angstrom2": 79.1, "formula": "As41In42Ni21P55", "electron_barrier_eV": -0.34, "hole_barrier_eV": 0.59, "interface_energy_J_per_m2": 0.92, "k_mesh": [4, 4, 1], "largest_force_eV_per_angstrom": 0.067, "relaxation_settled": true, "thickest_mixed_layer_angstrom": 0.0, "contact_atoms": 76, "contact_atoms_over_3.6_angstrom_from_the_semiconductors": 49, "structure_from_the_learned_potential": {"lattice_angstrom": [[4.319, 6.108, 0.0], [-8.638, 6.108, 0.0], [-0.785, 2.28, 43.702]], "species": ["P", "P", "P", "P", "P", "P", "P", "P", "P", "P", "Ni", "Ni", "Ni", "Ni", "P", "P", "P", "P", "P", "As", "In", "As", "In", "In", "As", "In", "In", "As", "In", "As", "As", "As", "In", "As", "In", "In", "As", "In", "In", "In", "As", "As", "In", "As", "In", "As", "In", "As", "In", "As", "In", "As", "In", "As", "In", "As", "In", "As", "In", "As", "In", "As", "In", "As", "In", "As", "In", "As", "In", "As", "In", "As", "In", "As", "In", "As", "In", "As", "In", "As", "As", "In", "In", "As", "In", "As", "In", "As", "In", "As", "As", "In", "In", "As", "In", "As", "As", "In", "As", "In", "In", "As", "P", "P", "Ni", "Ni", "Ni", "Ni", "Ni", "P", "P", "P", "P", "P", "P", "P", "P", "P", "P", "P", "P", "Ni", "Ni", "Ni", "Ni", "P", "P", "P", "P", "P", "P", "P", "P", "P", "P", "P", "P", "Ni", "Ni", "Ni", "Ni", "P", "P", "P", "P", "P", "P", "P", "P", "P", "P", "P", "P", "Ni", "Ni", "Ni", "Ni", "P", "P"], "cartesian_positions_angstrom": [[-0.733, 3.232, -18.437], [0.492, 5.02, -18.405], [-2.896, 9.356, -18.368], [-5.928, 5.036, -18.321], [2.671, 6.706, -17.509], [-3.787, 6.796, -17.471], [-3.696, 3.49, -17.09], [-7.13, 7.731, -17.079], [-5.856, 9.64, -17.048], [-0.707, 7.785, -17.038], [-0.496, 2.155, -16.547], [-2.695, 8.385, -16.45], [1.476, 5.186, -16.447], [-4.863, 5.189, -16.393], [-2.407, 2.49, -15.596], [-6.414, 6.395, -15.439], [-4.291, 9.408, -15.412], [0.501, 6.901, -15.379], [0.468, 3.653, -15.177], [-4.209, 11.675, -14.754], [-1.527, 8.658, -14.188], [-4.287, 4.712, -14.087], [-6.284, 8.575, -13.934], [-1.706, 3.879, -13.47], [2.094, 7.628, -12.012], [4.261, 6.114, -11.982], [-0.135, 6.016, -11.928], [-2.223, 7.647, -11.867], [-4.388, 6.104, -11.835], [-6.522, 7.591, -11.595], [-4.308, 10.712, -9.791], [-4.254, 4.533, -9.729], [-2.146, 2.914, -9.736], [-0.041, 4.565, -9.696], [-2.136, 9.204, -9.722], [2.155, 3.153, -9.562], [-2.169, 7.656, -7.578], [-4.31, 12.21, -7.57], [-4.294, 6.086, -7.569], [-0.029, 6.113, -7.543], [2.156, 7.596, -7.537], [-6.458, 7.611, -7.526], [-2.16, 9.162, -5.399], [-4.319, 4.581, -5.399], [-6.478, 9.162, -5.399], [-4.319, 10.689, -5.399], [-2.16, 3.054, -5.399], [0.0, 4.581, -5.399], [-4.319, 6.108, -3.239], [-2.16, 7.635, -3.239], [-8.638, 6.108, -3.239], [-6.478, 7.635, -3.239], [0.0, 6.108, -3.239], [-2.16, 1.527, -3.239], [-2.16, 9.162, -1.08], [-4.319, 4.581, -1.08], [-6.478, 9.162, -1.08], [-4.319, 10.689, -1.08], [-2.16, 3.054, -1.08], [0.0, 4.581, -1.08], [-4.319, 6.108, 1.08], [-2.16, 7.635, 1.08], [-8.638, 6.108, 1.08], [-6.478, 7.635, 1.08], [0.0, 6.108, 1.08], [-2.16, 1.527, 1.08], [-2.16, 9.162, 3.239], [-4.319, 4.581, 3.239], [-6.478, 9.162, 3.239], [-4.319, 10.689, 3.239], [-2.16, 3.054, 3.239], [0.0, 4.581, 3.239], [-4.319, 6.108, 5.399], [-2.16, 7.635, 5.399], [-8.638, 6.108, 5.399], [-6.478, 7.635, 5.399], [0.0, 6.108, 5.399], [-2.16, 1.527, 5.399], [-2.161, 9.198, 7.515], [-4.341, 10.692, 7.547], [0.009, 4.561, 7.548], [-6.477, 9.149, 7.54], [-2.168, 3.049, 7.579], [-4.31, 4.592, 7.591], [0.011, 6.135, 9.649], [-2.14, 7.619, 9.627], [4.272, 6.136, 9.676], [-6.485, 7.566, 9.662], [-4.292, 6.089, 9.777], [-2.185, 1.575, 9.825], [-4.321, 10.508, 11.669], [-2.052, 9.133, 11.744], [-6.53, 9.106, 11.772], [0.009, 4.59, 11.793], [-2.213, 3.16, 11.974], [-4.345, 4.727, 12.069], [-6.758, 7.597, 13.955], [-3.993, 11.569, 13.98], [-2.068, 7.648, 13.949], [-0.238, 5.564, 14.221], [-4.342, 6.207, 14.433], [-1.788, 2.546, 14.682], [2.239, 6.212, 15.034], [-1.874, 9.63, 15.163], [0.471, 2.824, 15.24], [0.902, 7.548, 16.164], [-5.917, 7.689, 16.163], [-1.301, 4.306, 16.205], [-3.582, 10.468, 16.228], [-3.377, 4.954, 16.614], [3.082, 5.049, 16.763], [-0.364, 9.233, 16.703], [1.68, 3.334, 16.863], [-0.255, 5.963, 17.19], [-6.79, 5.976, 17.187], [-4.683, 7.714, 17.945], [-3.351, 9.472, 18.087], [1.874, 7.714, 18.115], [-1.188, 3.377, 18.133], [-7.974, 6.864, 18.84], [-1.521, 6.857, 18.776], [2.975, 5.996, 18.913], [-3.53, 5.989, 18.789], [0.814, 2.956, 18.97], [-1.345, 9.032, 18.864], [0.977, 5.125, 18.9], [-5.508, 5.1, 18.823], [-2.458, 4.285, 19.708], [-4.588, 10.358, 19.722], [-5.827, 8.574, 19.7], [0.621, 8.601, 19.722], [-6.716, 5.959, 20.466], [-0.292, 5.994, 20.469], [2.797, 7.036, 20.901], [-3.681, 7.03, 20.836], [-0.239, 2.745, 20.921], [-2.39, 8.845, 20.868], [-3.507, 10.565, 21.7], [-1.373, 4.468, 21.699], [0.793, 7.52, 21.704], [-5.663, 7.506, 21.697], [0.978, 1.879, 22.524], [-1.208, 7.999, 22.517], [4.004, 6.176, 22.522], [-2.501, 6.187, 22.5], [-2.463, 2.947, 22.931], [-4.61, 9.052, 22.927], [-2.44, 10.774, 23.691], [-0.264, 4.646, 23.656], [0.97, 6.434, 23.68], [-5.506, 6.44, 23.704], [-5.824, 9.918, 24.545], [-3.687, 3.802, 24.546], [0.828, 2.928, 24.522], [-1.365, 9.047, 24.517], [2.957, 5.985, 24.521], [-3.525, 5.984, 24.512], [-1.194, 2.052, 24.548], [-3.374, 8.184, 24.595]]}, "structure_relaxed_in_r2scan": {"lattice_angstrom": [[4.319, 6.108, 0.0], [-8.638, 6.108, 0.0], [-0.783, 2.282, 43.69]], "species": ["P", "P", "P", "P", "P", "P", "P", "P", "P", "P", "Ni", "Ni", "Ni", "Ni", "P", "P", "P", "P", "P", "As", "In", "As", "In", "In", "As", "In", "In", "As", "In", "As", "As", "As", "In", "As", "In", "In", "As", "In", "In", "In", "As", "As", "In", "As", "In", "As", "In", "As", "In", "As", "In", "As", "In", "As", "In", "As", "In", "As", "In", "As", "In", "As", "In", "As", "In", "As", "In", "As", "In", "As", "In", "As", "In", "As", "In", "As", "In", "As", "In", "As", "As", "In", "In", "As", "In", "As", "In", "As", "In", "As", "As", "In", "In", "As", "In", "As", "As", "In", "As", "In", "In", "As", "P", "P", "Ni", "Ni", "Ni", "Ni", "Ni", "P", "P", "P", "P", "P", "P", "P", "P", "P", "P", "P", "P", "Ni", "Ni", "Ni", "Ni", "P", "P", "P", "P", "P", "P", "P", "P", "P", "P", "P", "P", "Ni", "Ni", "Ni", "Ni", "P", "P", "P", "P", "P", "P", "P", "P", "P", "P", "P", "P", "Ni", "Ni", "Ni", "Ni", "P", "P"], "cartesian_positions_angstrom": [[-0.724, 3.222, -18.447], [0.492, 5.013, -18.405], [-2.877, 9.366, -18.351], [-5.902, 5.022, -18.318], [2.682, 6.686, -17.534], [-3.794, 6.792, -17.491], [-3.694, 3.476, -17.094], [-7.134, 7.716, -17.11], [-5.858, 9.636, -17.066], [-0.714, 7.776, -17.028], [-0.496, 2.136, -16.591], [-2.712, 8.369, -16.444], [1.484, 5.184, -16.469], [-4.851, 5.2, -16.382], [-2.381, 2.479, -15.588], [-6.436, 6.39, -15.461], [-4.303, 9.4, -15.408], [0.519, 6.891, -15.379], [0.425, 3.66, -15.222], [-4.242, 11.689, -14.781], [-1.512, 8.691, -14.18], [-4.253, 4.728, -14.093], [-6.322, 8.559, -13.982], [-1.659, 3.913, -13.472], [2.088, 7.646, -12.026], [4.273, 6.123, -12.016], [-0.148, 5.998, -11.948], [-2.233, 7.662, -11.867], [-4.406, 6.118, -11.855], [-6.528, 7.626, -11.606], [-4.301, 10.73, -9.79], [-4.248, 4.539, -9.735], [-2.126, 2.911, -9.753], [-0.042, 4.575, -9.66], [-2.136, 9.205, -9.738], [2.157, 3.171, -9.565], [-2.17, 7.665, -7.574], [-4.312, 12.213, -7.58], [-4.292, 6.083, -7.583], [-0.03, 6.117, -7.543], [2.154, 7.606, -7.53], [-6.455, 7.615, -7.528], [-2.16, 9.162, -5.399], [-4.319, 4.581, -5.399], [-6.478, 9.162, -5.399], [-4.319, 10.689, -5.399], [-2.16, 3.054, -5.399], [0.0, 4.581, -5.399], [-4.319, 6.108, -3.239], [-2.16, 7.635, -3.239], [-8.638, 6.108, -3.239], [-6.478, 7.635, -3.239], [0.0, 6.108, -3.239], [-2.16, 1.527, -3.239], [-2.16, 9.162, -1.08], [-4.319, 4.581, -1.08], [-6.478, 9.162, -1.08], [-4.319, 10.689, -1.08], [-2.16, 3.054, -1.08], [0.0, 4.581, -1.08], [-4.319, 6.108, 1.08], [-2.16, 7.635, 1.08], [-8.638, 6.108, 1.08], [-6.478, 7.635, 1.08], [0.0, 6.108, 1.08], [-2.16, 1.527, 1.08], [-2.16, 9.162, 3.239], [-4.319, 4.581, 3.239], [-6.478, 9.162, 3.239], [-4.319, 10.689, 3.239], [-2.16, 3.054, 3.239], [0.0, 4.581, 3.239], [-4.319, 6.108, 5.399], [-2.16, 7.635, 5.399], [-8.638, 6.108, 5.399], [-6.478, 7.635, 5.399], [0.0, 6.108, 5.399], [-2.16, 1.527, 5.399], [-2.164, 9.199, 7.523], [-4.346, 10.698, 7.542], [0.006, 4.566, 7.544], [-6.481, 9.146, 7.553], [-2.169, 3.043, 7.596], [-4.312, 4.599, 7.584], [0.01, 6.128, 9.665], [-2.145, 7.618, 9.617], [4.261, 6.136, 9.685], [-6.499, 7.581, 9.675], [-4.307, 6.092, 9.784], [-2.192, 1.588, 9.835], [-4.344, 10.497, 11.646], [-2.067, 9.136, 11.748], [-6.56, 9.097, 11.818], [-0.012, 4.604, 11.805], [-2.22, 3.158, 12.03], [-4.357, 4.74, 12.06], [-6.843, 7.591, 13.977], [-4.081, 11.554, 13.982], [-2.155, 7.666, 13.942], [-0.292, 5.641, 14.234], [-4.428, 6.168, 14.449], [-1.746, 2.553, 14.689], [2.202, 6.159, 15.075], [-1.863, 9.64, 15.153], [0.474, 2.868, 15.3], [0.926, 7.528, 16.174], [-5.928, 7.685, 16.177], [-1.314, 4.319, 16.2], [-3.566, 10.475, 16.222], [-3.397, 4.962, 16.599], [3.11, 5.048, 16.788], [-0.366, 9.207, 16.693], [1.723, 3.347, 16.897], [-0.245, 5.944, 17.195], [-6.775, 5.956, 17.204], [-4.679, 7.726, 17.973], [-3.34, 9.464, 18.09], [1.914, 7.708, 18.113], [-1.17, 3.382, 18.131], [-7.949, 6.85, 18.849], [-1.496, 6.84, 18.77], [2.99, 5.987, 18.921], [-3.524, 5.989, 18.783], [0.818, 2.95, 18.973], [-1.33, 9.024, 18.845], [0.987, 5.112, 18.899], [-5.503, 5.098, 18.821], [-2.445, 4.286, 19.685], [-4.563, 10.351, 19.712], [-5.826, 8.57, 19.698], [0.644, 8.592, 19.69], [-6.697, 5.943, 20.475], [-0.268, 5.992, 20.472], [2.808, 7.026, 20.893], [-3.678, 7.027, 20.83], [-0.224, 2.744, 20.919], [-2.38, 8.844, 20.847], [-3.499, 10.556, 21.701], [-1.369, 4.468, 21.683], [0.803, 7.517, 21.692], [-5.662, 7.497, 21.694], [0.996, 1.876, 22.534], [-1.186, 8.008, 22.512], [4.018, 6.156, 22.531], [-2.488, 6.18, 22.502], [-2.462, 2.951, 22.903], [-4.605, 9.039, 22.913], [-2.458, 10.764, 23.716], [-0.264, 4.643, 23.647], [0.981, 6.446, 23.685], [-5.502, 6.44, 23.716], [-5.81, 9.903, 24.529], [-3.676, 3.799, 24.53], [0.841, 2.922, 24.52], [-1.363, 9.042, 24.521], [2.97, 5.976, 24.524], [-3.513, 5.98, 24.51], [-1.187, 2.046, 24.526], [-3.374, 8.185, 24.58]]}}], "notes_on_the_results": {"notes": ["at electron barriers under 0.11 eV the Fermi level is inside r²SCAN's own conduction band, whose electrons may hold the barrier up", "the search could add or remove atoms at the chemical potentials given, as if from a reservoir, and the interface energy includes what that gained; had the two crystals been their only source, with pure elements left over, the same cells would give 1.14 J/m², or less if those elements reacted in turn"]}, "run_times": ["structure search with the learned potential PET-MAD (159 atoms): 1,076 s on 16 vCPUs (AMD EPYC).", "r²SCAN relaxation in our DFT code (159 atoms): 463 s on 16 vCPUs (Intel Xeon).", "r²SCAN single point in our DFT code (159 atoms): 744 s on 60 vCPUs (Intel Xeon)."]}